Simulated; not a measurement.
{"formula": "GdOsB2", "space_group": "Pnma", "property": "Bader charges", "method": {"name": "r²SCAN, with Bader's analysis of the density", "program": "our DFT code", "known_error": "In our tests on over 100 crystals, our DFT code's and VASP's mean charges of an element differed by 0.01 e in the median, and by about 0.3 e at most, in perchlorates, where our DFT code's match a calculation with all the electrons."}, "notes": ["A Bader charge is not an oxidation state: in a salt it's usually smaller, and in an alloy it also counts how the atoms share the space.", "Our own script averages the atoms' charges, and gives any maximum of the density on a bond between two like atoms of a non-metal or metalloid to those atoms.", "Electrons between the atoms, as in an electride, count as an atom's unless the density has a maximum there.", "The values leave out spin–orbit coupling.", "The remaining notes are on the crystal's structure and ground state.", "r²SCAN can choose the wrong magnetic order in a metal."], "values": {"mean_charges_e": {"Gd": 1.53, "Os": -0.49, "B": -0.52}, "mean_basin_volumes_Å3": {"Gd": 14.7, "Os": 18.2, "B": 8.8}}, "structure": {"cell": {"a": 5.911, "b": 5.335, "c": 6.408}, "sites": [["Gd", "4c", 0.0091, 0.25, 0.1629], ["Os", "4c", 0.1785, 0.25, 0.6827], ["B", "8d", 0.1336, 0.583, 0.4591]], "relaxed_in": "r²SCAN", "starting_structure": "a calculated one from the Materials Project"}, "ground_state": {"method": "r²SCAN", "program": "our DFT code", "energy_above_hull_meV_per_atom": 0, "magnetic_order": "ferromagnetic"}, "run_times": {"this_property": ["Our DFT code, r²SCAN single point with Bader charges (16 atoms, 448 k-points, spin-polarised): 50 s on 16 vCPUs (AMD EPYC)."]}}